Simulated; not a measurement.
{"material": "ZrO2 with Pr on 12.5% of the cation sites and compensating vacancies on 3.12% of the O sites, stress-free", "series": ["ZrO2 with 4 X on cation sites and 2 anion vacancies, in a cell of 32 formula units, stress-free: the element X changes", "Fluorite oxides with 4 Pr on cation sites and 2 anion vacancies, in a cell of 32 formula units, stress-free: the host changes", "ZrO2 with 2n Pr on cation sites and n anion vacancies, in a cell of 32 formula units, stress-free: the number n changes"], "method": "Plane-wave PAW DFT in our DFT code, with static nuclei, in a neutral periodic cell of 32 formula units, Zr28Pr4O62. Structures were searched with the learned potential PET-MAD, which also proposed the steps, and relaxed on r²SCAN+rVV10's forces at the k-point (¼, ¼, ¼). Values in r²SCAN, PBEsol and LDA are each relaxed again in that functional, on its own lattice, and HSE06's are single points on the r²SCAN+rVV10 structures. Energies, gaps and charges are taken on four k-points that include Γ, after a search for lower electronic states, which also tries spin in the main method, and in the others if the gap is narrow. A gap is between the last filled and the first empty level there, a defect's included. The smooth cutoff is centred at 570 eV, or 510 eV in HSE06. The cell's edges are free and its angles held, but for the monoclinic phase's own. The polar phase's long axis is a, its polar and spacer layers alternate along b, and its polar axis is c. Space groups are those of the pure oxides. Each phase was tested for a plateau by relaxing its atoms further, towards 0.001 eV/Å, and then its cell if they moved, and any fall of over 0.5 meV per formula unit was kept. The cations are in one fixed quasi-random arrangement. The 4f shell of Pr is held in the core. Coordinations are Hoppe's effective ones, with their weighted bond lengths. PET-MAD tried each compensating vacancy or guest anion on each site in turn, separately in each stress-free phase. With several such vacancies that reaches only a few of their arrangements, so a phase's lowest one may lie several to tens of meV per formula unit under the one that is given. The search for the tetragonal phase leans against forms in which Hf and Zr lose their eighth bond, and of two searches for a sevenfold phase, one that keeps it whole is preferred to one that half collapses. Two cells' levels are lined up by the mean electrostatic potential at their O atoms. There is no vibrational, surface or interface energy.", "known_errors": ["The checks against measurements give mean differences, for r²SCAN+rVV10 unless another method is named. Our marks were set beforehand. A value's is in brackets, and changes between compositions or stresses have to be within 50% of their size, with 80% going the right way.", "The polar phase's lattice constants, against measured ones of HfO2 with Ce, Y or Zr and of ZrO2: 0.6% off on 16 values (mark 1%). This met our marks.", "The HSE06 gap, against a film of Hf0.5Zr0.5O2: 6% too high on 1 value (mark 10%). This met our marks.", "The tetragonal phase's energy over the monoclinic's at 0 K, against the heats of that change in hot HfO2 and ZrO2: 28% too high on 2 values (mark 30%); the change is 98% off. This missed our marks.", "Whether the dopants with which one lab found a high remanent polarisation (Y, La, Sr, Ba, Nd, Sm and Er) favour polar over monoclinic HfO2, at 6.25%, more than those with a low one (Al, Ga, In, Mg, Co and Ni): 42 of 42 pairs go the right way. This met our marks. The order within either group wasn't tested.", "Which way HfO2's phases move with more Y, Sr, Ba, Mg or Ce, against experiment: 5 of 6 go the right way. This met our marks. The wrong one is Mg's.", "Other dopants weren't checked, nor the effects of vacancies or strain.", "VASP's r²SCAN+rVV10 differs by 6% on 23 energies (of 36 meV per formula unit on average).", "In undoped crystals, on 33 energies (of 47 meV per formula unit on average), the differences from the RPA are 6% for r²SCAN+rVV10, 33% for r²SCAN, 13% for PBEsol, 35% for LDA and 50% for HSE06.", "A doped cell's stress-free phases are searched twice, the second time harder. So a lower form may remain.", "Another quasi-random arrangement of the dopants changed 84 energies between phases by 24% on average, and 28 meV per formula unit at most."], "doubts": ["Some of these results are doubtful; see the notes after them."], "energy_over_the_polar_phase_meV_per_formula_unit": {"monoclinic (P2₁/c)": {"r²SCAN+rVV10": 4.9, "r²SCAN": -11.0, "PBEsol": -10.1, "HSE06": -22.4, "methods_agree_on_the_sign": "no among these, but the polar phase isn't kept in LDA"}, "antipolar orthorhombic (Pbca)": {"r²SCAN+rVV10": 3.4, "r²SCAN": 5.4, "PBEsol": 6.1, "HSE06": 8.4, "methods_agree_on_the_sign": "yes among these, but the polar phase isn't kept in LDA"}, "tetragonal (P4₂/nmc)": {"r²SCAN+rVV10": -29.3, "r²SCAN": -22.9, "PBEsol": -28.7, "HSE06": -22.8, "methods_agree_on_the_sign": "yes among these, but the polar phase isn't kept in LDA"}}, "lowest_of_these": {"r²SCAN+rVV10": "tetragonal", "r²SCAN": "tetragonal", "PBEsol": "tetragonal", "HSE06": "tetragonal or monoclinic (within 2 meV)"}, "r²SCAN+rVV10_over_the_polar_phase_in_two_other_quasi_random_arrangements_searched_once_meV_per_formula_unit": [{"monoclinic": 9.8, "antipolar": -17.0, "tetragonal": -50.5}, {"monoclinic": -3.9, "antipolar": -12.0, "tetragonal": -44.3}], "changes": {"from": "ZrO2, stress-free", "the monoclinic (P2₁/c) phase's energy over the polar phase's, in meV per formula unit": {"r²SCAN+rVV10": 39.1, "r²SCAN": 39.4, "PBEsol": 42.6, "HSE06": 40.3, "methods_agree_on_the_sign": "yes among these, but the polar phase isn't kept in LDA"}, "the antipolar orthorhombic (Pbca) phase's energy over the polar phase's, in meV per formula unit": {"r²SCAN+rVV10": 17.2, "r²SCAN": 15.4, "PBEsol": 17.3, "HSE06": 15.8, "methods_agree_on_the_sign": "yes among these, but the polar phase isn't kept in LDA"}, "the tetragonal (P4₂/nmc) phase's energy over the polar phase's, in meV per formula unit": {"r²SCAN+rVV10": -56.1, "r²SCAN": -53.3, "PBEsol": -54.7, "HSE06": -54.5, "methods_agree_on_the_sign": "yes among these, but the polar phase isn't kept in LDA"}, "the polar phase's gap, in eV": {"r²SCAN+rVV10": -0.32, "r²SCAN": -0.27, "PBEsol": -0.27, "HSE06": -0.33, "methods_agree_on_the_sign": "yes among these, but the polar phase isn't kept in LDA"}, "the polar phase's last filled and first empty levels, in eV": {"HSE06": [0.06, -0.27]}}, "phases": {"polar orthorhombic (Pca2₁)": {"search": "PET-MAD relaxed 275 starts, of which 188 kept this phase, and r²SCAN+rVV10 refined 18.", "r²SCAN+rVV10": {"a_b_c_A": [5.262, 5.135, 5.181], "volume_per_cation_site_A3": 35.0, "by_element": {"Pr": {"coordination": 7.3, "bond_A": 2.401, "bader_charge_e": 2.22}, "Zr": {"coordination": 6.5, "bond_A": 2.145, "bader_charge_e": 2.68}, "O": {"coordination": 3.3, "bond_A": 2.161, "bader_charge_e": -1.35}}, "mean_anion_shifts_from_fluorite_A": {"tetragonal_along_a": 0.258, "polar_along_c": 0.176, "antipolar_along_c": 0.161}, "rms_shift_from_the_pure_phase_A": 0.3}, "r²SCAN": {"a_b_c_A": [5.283, 5.145, 5.194]}, "PBEsol": {"a_b_c_A": [5.245, 5.122, 5.167]}, "gap_eV": {"r²SCAN+rVV10": 4.08, "r²SCAN": 4.13, "PBEsol": 3.6, "HSE06": 5.19}, "lowest_sites_found": [{"what": "anion vacancy", "bonded_sites": ["Zr", "Zr", "Zr"], "nearest_dopant_A": 3.5, "nearest_vacancy_A": 4.8}, {"what": "anion vacancy", "bonded_sites": ["Zr", "Zr", "Zr"], "nearest_dopant_A": 3.7, "nearest_vacancy_A": 4.8}]}, "monoclinic (P2₁/c)": {"search": "PET-MAD relaxed 203 starts, of which 157 kept this phase, and r²SCAN+rVV10 refined 18.", "r²SCAN+rVV10": {"a_b_c_A": [5.345, 5.2, 5.269], "angles_deg": [90.0, 90.0, 98.4], "volume_per_cation_site_A3": 36.21, "by_element": {"Pr": {"coordination": 6.7, "bond_A": 2.372, "bader_charge_e": 2.22}, "Zr": {"coordination": 6.5, "bond_A": 2.138, "bader_charge_e": 2.67}, "O": {"coordination": 3.3, "bond_A": 2.153, "bader_charge_e": -1.35}}}, "r²SCAN": {"a_b_c_A": [5.375, 5.22, 5.272], "angles_deg": [90.0, 90.0, 98.6]}, "PBEsol": {"a_b_c_A": [5.34, 5.196, 5.253], "angles_deg": [90.0, 90.0, 98.9]}, "LDA": {"a_b_c_A": [5.286, 5.154, 5.219], "angles_deg": [90.0, 90.0, 98.7]}, "gap_eV": {"r²SCAN+rVV10": 4.03, "r²SCAN": 4.06, "PBEsol": 3.56, "LDA": 3.54, "HSE06": 5.11}, "last_filled_and_first_empty_levels'_shifts_from_the_polar_phase_eV": {"HSE06": [-0.11, -0.2]}, "lowest_sites_found": [{"what": "anion vacancy", "bonded_sites": ["Pr", "Zr", "Zr"], "nearest_dopant_A": 2.1, "nearest_vacancy_A": 5.6}, {"what": "anion vacancy", "bonded_sites": ["Zr", "Zr", "Zr"], "nearest_dopant_A": 3.6, "nearest_vacancy_A": 5.6}]}, "antipolar orthorhombic (Pbca)": {"search": "PET-MAD relaxed 171 starts, of which 169 kept this phase, and r²SCAN+rVV10 refined 17.", "r²SCAN+rVV10": {"a_b_c_A": [5.258, 5.125, 5.177], "volume_per_cation_site_A3": 34.88, "by_element": {"Pr": {"coordination": 7.1, "bond_A": 2.397, "bader_charge_e": 2.23}, "Zr": {"coordination": 6.5, "bond_A": 2.144, "bader_charge_e": 2.68}, "O": {"coordination": 3.3, "bond_A": 2.158, "bader_charge_e": -1.35}}}, "r²SCAN": {"a_b_c_A": [5.274, 5.136, 5.191]}, "PBEsol": {"a_b_c_A": [5.238, 5.115, 5.163]}, "gap_eV": {"r²SCAN+rVV10": 4.08, "r²SCAN": 4.1, "PBEsol": 3.61, "HSE06": 5.19}, "last_filled_and_first_empty_levels'_shifts_from_the_polar_phase_eV": {"HSE06": [-0.06, -0.06]}, "lowest_sites_found": [{"what": "anion vacancy", "bonded_sites": ["Zr", "Zr", "Zr"], "nearest_dopant_A": 4.3, "nearest_vacancy_A": 2.9}, {"what": "anion vacancy", "bonded_sites": ["Zr", "Zr", "Zr", "Zr"], "nearest_dopant_A": 4.5, "nearest_vacancy_A": 2.9}]}, "tetragonal (P4₂/nmc)": {"search": "PET-MAD relaxed 187 starts, of which 175 kept this phase, and r²SCAN+rVV10 refined 16.", "r²SCAN+rVV10": {"a_b_c_A": [5.195, 5.154, 5.151], "volume_per_cation_site_A3": 34.48, "by_element": {"Pr": {"coordination": 7.7, "bond_A": 2.412, "bader_charge_e": 2.23}, "Zr": {"coordination": 6.8, "bond_A": 2.16, "bader_charge_e": 2.69}, "O": {"coordination": 3.4, "bond_A": 2.178, "bader_charge_e": -1.36}}, "rms_shift_from_the_pure_phase_A": 0.26, "share_of_Hf_and_Zr_with_eight_bonds_of_those_that_vacancies_allow": 0.81}, "r²SCAN": {"a_b_c_A": [5.217, 5.165, 5.162]}, "PBEsol": {"a_b_c_A": [5.173, 5.14, 5.137]}, "LDA": {"a_b_c_A": [5.122, 5.1, 5.096]}, "gap_eV": {"r²SCAN+rVV10": 4.34, "r²SCAN": 4.36, "PBEsol": 3.84, "LDA": 3.86, "HSE06": 5.47}, "last_filled_and_first_empty_levels'_shifts_from_the_polar_phase_eV": {"HSE06": [-0.11, 0.17]}, "lowest_sites_found": [{"what": "anion vacancy", "bonded_sites": ["Zr", "Zr", "Zr", "Zr"], "nearest_dopant_A": 4.1, "nearest_vacancy_A": 6.1}, {"what": "anion vacancy", "bonded_sites": ["Zr", "Zr", "Zr", "Zr"], "nearest_dopant_A": 4.1, "nearest_vacancy_A": 6.1}]}, "non-polar orthorhombic (Pbcn)": {"search": "PET-MAD relaxed 387 starts, of which 0 kept this phase, and r²SCAN+rVV10 refined 2.", "not_found": "In r²SCAN+rVV10 it relaxed to a structure nearer to the tetragonal phase. It ended 0.23 Å rms from the pure tetragonal phase, with 3 atoms over 0.7 Å from its sites, and 16% of the way to the polar phase. That end lies at -22.4 meV per formula unit from the polar phase."}}, "r²SCAN+rVV10_structure_of_the_polar_phase": {"cell_A": [[10.525, 0.0, 0.0], [0.0, 10.27, 0.0], [0.0, 0.0, 10.362]], "fractional_positions": {"Pr": "0.9996 0.9932 0.9994; 0.2476 0.5080 0.2647; 0.4976 0.5017 0.5088; 0.4995 0.7578 0.7503", "Zr": "0.0171 0.0082 0.4888; 0.9870 0.2424 0.2468; 0.9873 0.2416 0.7530; 0.0158 0.5036 0.0079; 0.0063 0.5055 0.5121; 0.9842 0.7375 0.2540; 0.0059 0.7379 0.7598; 0.2355 0.0059 0.2447; 0.2342 0.0061 0.7441; 0.2622 0.2378 0.9946; 0.2657 0.2386 0.4968; 0.2386 0.5038 0.7534; 0.2674 0.7355 0.0030; 0.2413 0.7511 0.5187; 0.5086 0.0091 0.9916; 0.5275 0.0238 0.5044; 0.4804 0.2380 0.2374; 0.4881 0.2471 0.7505; 0.5144 0.5022 0.9985; 0.5003 0.7494 0.2392; 0.7329 0.0093 0.2393; 0.7421 0.0149 0.7601; 0.7632 0.2515 0.0061; 0.7712 0.2448 0.4934; 0.7355 0.5055 0.2499; 0.7443 0.5085 0.7519; 0.7564 0.7391 0.9920; 0.7421 0.7406 0.4850", "O": "0.1356 0.1412 0.1234; 0.1201 0.1476 0.3722; 0.1381 0.1328 0.6195; 0.1184 0.1377 0.8632; 0.0694 0.4020 0.1727; 0.1751 0.4100 0.4561; 0.0687 0.4057 0.6870; 0.1814 0.4008 0.9266; 0.1296 0.6526 0.1273; 0.0984 0.6478 0.3922; 0.1310 0.6320 0.6352; 0.1169 0.6296 0.8824; 0.0748 0.8996 0.1894; 0.1785 0.9094 0.4148; 0.0840 0.8830 0.6404; 0.1588 0.8717 0.8816; 0.3841 0.1010 0.1184; 0.3756 0.0861 0.3729; 0.3953 0.1263 0.6176; 0.3612 0.1077 0.8646; 0.3299 0.3343 0.1532; 0.4067 0.3368 0.3927; 0.3309 0.3535 0.6622; 0.4324 0.3399 0.9190; 0.3997 0.6163 0.1252; 0.3689 0.6828 0.3858; 0.3616 0.6223 0.6370; 0.3647 0.6021 0.8870; 0.3296 0.8483 0.1730; 0.3531 0.8863 0.6231; 0.4017 0.8609 0.9228; 0.6319 0.1400 0.1212; 0.6219 0.1378 0.3728; 0.6380 0.1460 0.6234; 0.6138 0.1354 0.8699; 0.5733 0.4019 0.1678; 0.6819 0.3925 0.4126; 0.5823 0.4049 0.6934; 0.6847 0.4060 0.9252; 0.6409 0.6421 0.1240; 0.6161 0.6375 0.3662; 0.6497 0.6331 0.6227; 0.6234 0.6302 0.8815; 0.5838 0.8995 0.1402; 0.6219 0.8822 0.3786; 0.6508 0.8941 0.6215; 0.6517 0.8916 0.8939; 0.8742 0.1181 0.1338; 0.8657 0.1056 0.3754; 0.8913 0.0960 0.6303; 0.8553 0.1291 0.8756; 0.8254 0.3508 0.1698; 0.9345 0.3422 0.4201; 0.8304 0.3538 0.6589; 0.9307 0.3492 0.9207; 0.8838 0.6115 0.1295; 0.8574 0.6047 0.3801; 0.8865 0.6390 0.6304; 0.8728 0.6151 0.8829; 0.8323 0.8591 0.1375; 0.8989 0.8544 0.4179; 0.8803 0.8692 0.8368"}}, "notes_on_the_results": {"doubts": ["The cell that is listed as the polar phase is strongly distorted, and lies 41% of the way to the tetragonal phase. The other energies count from it.", "In LDA, the polar phase relaxed to a structure nearer to the cubic phase. It ended 0.23 Å rms from the pure cubic phase, with 0 atoms over 0.7 Å from its sites, and 14% of the way to the polar phase.", "In LDA, the antipolar phase distorted past our own limits for counting it as that phase. It ended 0.37 Å rms from the pure antipolar phase, with 6 atoms over 0.7 Å from its sites, and 37% of the way to the cubic phase."]}, "run_times": ["one phase's search with PET-MAD, and its r²SCAN+rVV10 relaxations in our DFT code, 20 runs (94 atoms): 843 to 6,401 s each on 8 vCPUs (AMD EPYC, AMD EPYC 9755, Intel Xeon).", "tighter r²SCAN+rVV10 relaxations of the phases in our DFT code, 12 runs (94 atoms): 70 to 100 s each on 8 vCPUs (AMD EPYC 9755).", "r²SCAN+rVV10 single points in our DFT code, with a search for lower electronic states and Bader charges (94 atoms): 1,108 s on 8 vCPUs (AMD EPYC 9755).", "the phases, bands and saddle relaxed again in r²SCAN, in our DFT code, with steps from PET-MAD (94 atoms): 349 s on 8 vCPUs (AMD EPYC 9755).", "tighter r²SCAN relaxations of the phases in our DFT code (94 atoms): 200 s on 8 vCPUs (AMD EPYC 9755).", "r²SCAN single points in our DFT code, with a search for lower electronic states (94 atoms): 296 s on 8 vCPUs (AMD EPYC 9755).", "the phases, bands and saddle relaxed again in PBEsol, in our DFT code, with steps from PET-MAD (94 atoms): 254 s on 8 vCPUs (AMD EPYC 9755).", "tighter PBEsol relaxations of the phases in our DFT code (94 atoms): 189 s on 8 vCPUs (AMD EPYC 9755).", "PBEsol single points in our DFT code, with a search for lower electronic states (94 atoms): 222 s on 8 vCPUs (AMD EPYC 9755).", "the phases, bands and saddle relaxed again in LDA, in our DFT code, with steps from PET-MAD (94 atoms): 351 s on 8 vCPUs (AMD EPYC 9755).", "tighter LDA relaxations of the phases in our DFT code (94 atoms): 101 s on 8 vCPUs (AMD EPYC 9755).", "LDA single points in our DFT code, with a search for lower electronic states (94 atoms): 118 s on 8 vCPUs (AMD EPYC 9755).", "HSE06 single points in our DFT code, with a search for lower electronic states (94 atoms): 39 s on one H100.", "r²SCAN+rVV10 single points in our DFT code, with a search for lower electronic states, 2 runs (94 atoms): 212 to 264 s each on 8 vCPUs (AMD EPYC 9755)."]}